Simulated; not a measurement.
{"conductor": "NiAl (CsCl type)", "space_group": "Pm-3m (221)", "shape": "a free-standing (100) film with both faces ending in Al", "atoms_in_the_bare_cut's_repeat": "Al3Ni2", "cover_on_the_upper_face": "F", "nominal_thickness_nm_at_r²SCAN's_lattice": 0.72, "series": ["The (100) films of NiAl (CsCl type) with both faces ending in Al, with F on the upper face", "Covers on the 0.72 nm (100) film of NiAl (CsCl type) with both faces ending in Al"], "about": "The ballistic conductance counts the channels that are open along the current, with the atoms at rest. It's the most that this perfect periodic structure could pass, with ideal contacts, and isn't a resistivity: a real line conducts far less once it's longer than a mean free path, and roughness can scatter its surface's states most.", "method": "Plane-wave PAW DFT in VASP, in r²SCAN, PBEsol and RPBE, at 450 eV, with the datasets F, Al and Ni, about 13 Å of vacuum and no dipole correction. The structure is r²SCAN's, and in PBEsol and RPBE it's scaled evenly to that method's own bulk volume, without being relaxed again. The self-consistent run, which gives the work function, has a Gaussian smearing of 0.06 eV, and k-points that span 60 Å or more. In its fixed potential we took the bands and their slopes at 1176 k-points in r²SCAN, on a mesh that is 3 times as fine near the Fermi level. Our own script then continued each level linearly across its cell of that mesh, found the chemical potential at 300 K, and averaged the number of open channels over the electrons' energies. The bulk's values are calculated likewise, along the same direction. The nominal thickness is that of a layer that holds the conductor's atoms at the bulk's mean volume for an atom. The adsorption energy is over the bare film and half of a molecule of F2, at 0 K and with no zero-point energy, so a negative one binds. 1 fΩ m² is 10⁻¹⁵ Ω m², and one quantum is 77.5 µS.", "structure_found_by": "It's a flat cut through the crystal. It keeps r²SCAN's bulk lattice along its plane, in the shortest repeat. PBEsol relaxed all its atoms, both as cut and from a shaken start with no symmetry. The shaken one ended no lower, to within 4 meV, so r²SCAN then relaxed the other. Longer repeats and other packings weren't searched, so it needn't be the lowest form, and a real film might reconstruct or break up. One F atom in each 2 of those repeats was then set on the upper face at 6 places in turn, and the whole film was shaken and relaxed in PBEsol. Those ended up to 0.06 eV apart, and r²SCAN relaxed the lowest, in any symmetry that it nearly had and that cost it no energy. It did the same for the next that was over 0.02 eV higher, and this is the lower of the two. Other coverages, other orders and starts beneath the face weren't tried. The cover has one atom in every 2 repeats of the bare film, or 6.1 per nm². It's perfectly ordered, so it changes the bands but scatters nothing. Its atoms lie 4.0 Å apart, in rows that are 4.0 Å apart and run at 45° to [010] and 0° to [011]. r²SCAN's relaxation has 0.1 eV of smearing, and k-points that span 40 Å or more. With those it also tried a start with parallel moments and one with mixed signs. No moment of 0.1 μB stayed that lowers the cell by 3 meV, so the final runs start with no spin. r²SCAN was also searched again with its final run's settings, from parallel and mixed moments, and the lowest settled state is taken if it's over 3 meV lower, in that method alone and with no further relaxation. Another magnetic order may be lower still. The bare film, with which it's compared, is magnetic in r²SCAN.", "tests": "Our sums gave free electrons' exact conductance within 1% in one, two and three dimensions, but they can miscount at a node or a small gap, usually upwards, unless the mesh there is very fine. Several metals' bulk conductances are within about 1% of those that a second code, our DFT code, gave by another method, and CoSi's and CuAl2's within 3%. A finer mesh moved most tested bulks' by at most about 1%. In seven films, of Cu, Ru, Mo, NiAl, MoP, CoSi and NbAs, a cutoff of 600 eV, 5 Å more vacuum, denser k-points or a finer mesh for the bands moved r²SCAN's conductance by at most 1.1%, its excess energy by 0.4% and its work function by 0.03 eV (0.7%). ", "lab_check": "The conductance hasn't been checked against measurements. The work functions missed our check, on 24 clean faces of ten elements, in films of 1.5 nm or more, against Derry, Kern and Worth's recommended values (as arXiv:1902.07811 quotes them). On average r²SCAN's were 0.28 eV (5.9%) off, PBEsol's 0.20 eV (4.2%) and RPBE's 0.41 eV (8.7%), mostly too low, where our mark was 5%. Their changes between faces were 38 to 43% off, against a mark of 35%, though about 89% had the right sign.", "doubts": ["Some of these results are doubtful; see the notes after them."], "results": {"r²SCAN": {"ballistic_conductance_along": {"[010]": {"in_quanta_of_2e2_over_h_per_nm_of_width": 7.68, "per_area_of_the_cross_section_per_fOhm_m2": 0.832, "the_bulk's_per_fOhm_m2": 0.988, "over_the_bulk's": 0.843, "over_the_bare_film's": 0.741, "quanta_with_the_chemical_potential_shifted_by_eV": {"-0.2": 8.89, "-0.1": 7.98, "+0.1": 7.64, "+0.2": 7.73}, "percent_in_the_up_spin": 48, "conductivity_over_the_bulk's_if_all_states_had_one_lifetime": 0.862}, "[011]": {"in_quanta_of_2e2_over_h_per_nm_of_width": 8.02, "per_area_of_the_cross_section_per_fOhm_m2": 0.869, "the_bulk's_per_fOhm_m2": 1.03, "over_the_bulk's": 0.845, "over_the_bare_film's": 0.761, "quanta_with_the_chemical_potential_shifted_by_eV": {"-0.2": 9.05, "-0.1": 8.28, "+0.1": 8.08, "+0.2": 8.19}, "percent_in_the_up_spin": 49, "conductivity_over_the_bulk's_if_all_states_had_one_lifetime": 0.862}}, "density_of_states_at_the_chemical_potential_per_eV_and_atom_of_the_conductor": 0.384, "the_bulk's_density_of_states": 0.391, "mean_of_the_two_faces'_work_functions_eV": 4.96, "adsorption_energy_eV_per_atom": -4.96, "moments_in_the_atoms'_spheres_muB": {"least": -0.03, "most": 0.04, "sum": 0.01}, "another_state_of_the_spins": {"from": "the relaxation's own state, so the values above are from larger starting moments", "the_cell's_energy_over_the_state_above_eV": 0.003, "moments_muB": "none", "conductance_per_area_per_fOhm_m2": {"[010]": 0.753, "[011]": 0.795}}}, "PBEsol": {"lengths_scaled_by": 1.0003, "ballistic_conductance_along": {"[010]": {"in_quanta_of_2e2_over_h_per_nm_of_width": 7.37, "per_area_of_the_cross_section_per_fOhm_m2": 0.798, "the_bulk's_per_fOhm_m2": 0.995, "over_the_bulk's": 0.802, "over_the_bare_film's": 0.635, "quanta_with_the_chemical_potential_shifted_by_eV": {"-0.2": 9.0, "-0.1": 7.65, "+0.1": 8.35, "+0.2": 8.91}, "conductivity_over_the_bulk's_if_all_states_had_one_lifetime": 0.854}, "[011]": {"in_quanta_of_2e2_over_h_per_nm_of_width": 7.73, "per_area_of_the_cross_section_per_fOhm_m2": 0.837, "the_bulk's_per_fOhm_m2": 1.03, "over_the_bulk's": 0.812, "over_the_bare_film's": 0.649, "quanta_with_the_chemical_potential_shifted_by_eV": {"-0.2": 9.11, "-0.1": 7.98, "+0.1": 8.82, "+0.2": 9.4}, "conductivity_over_the_bulk's_if_all_states_had_one_lifetime": 0.854}}, "density_of_states_at_the_chemical_potential_per_eV_and_atom_of_the_conductor": 0.394, "the_bulk's_density_of_states": 0.401, "mean_of_the_two_faces'_work_functions_eV": 4.89, "adsorption_energy_eV_per_atom": -4.67}, "RPBE": {"lengths_scaled_by": 1.0186, "ballistic_conductance_along": {"[010]": {"in_quanta_of_2e2_over_h_per_nm_of_width": 7.54, "per_area_of_the_cross_section_per_fOhm_m2": 0.801, "the_bulk's_per_fOhm_m2": 0.966, "over_the_bulk's": 0.83, "over_the_bare_film's": 0.641, "quanta_with_the_chemical_potential_shifted_by_eV": {"-0.2": 8.99, "-0.1": 7.99, "+0.1": 8.27, "+0.2": 8.84}, "conductivity_over_the_bulk's_if_all_states_had_one_lifetime": 0.875}, "[011]": {"in_quanta_of_2e2_over_h_per_nm_of_width": 7.85, "per_area_of_the_cross_section_per_fOhm_m2": 0.835, "the_bulk's_per_fOhm_m2": 0.997, "over_the_bulk's": 0.838, "over_the_bare_film's": 0.652, "quanta_with_the_chemical_potential_shifted_by_eV": {"-0.2": 9.06, "-0.1": 8.25, "+0.1": 8.68, "+0.2": 9.3}, "conductivity_over_the_bulk's_if_all_states_had_one_lifetime": 0.875}}, "density_of_states_at_the_chemical_potential_per_eV_and_atom_of_the_conductor": 0.445, "the_bulk's_density_of_states": 0.425, "mean_of_the_two_faces'_work_functions_eV": 4.83, "adsorption_energy_eV_per_atom": -4.56}}, "agreement_on_the_conductance_per_area": {"[010]": {"range_across_methods_as_percent_of_their_mean": 4, "it_is": "below the bulk's in every method"}, "[011]": {"range_across_methods_as_percent_of_their_mean": 4, "it_is": "below the bulk's in every method"}}, "inside_the_film": {"about": "In r²SCAN. The shares of the conductance along [010] weigh each state by its projections on the atoms' spheres, which favour d orbitals.", "layers": 5, "spacings_of_the_top_layers_in_the_bulk_and_here_A": [[1.431, 1.307], [1.431, 1.516], [1.431, 1.498]], "the_cover": {"atoms_per_nm2": 6.1, "height_over_the_conductor's_highest_atom_A": 1.68, "bonds_within_1.25_times_its_shortest_A": {"Al": [1.68]}, "percent_of_the_conductance": 1.0}, "percent_of_the_conductance_by_layer_from_the_top": [["Al2", 4.3], ["Ni2", 40.0], ["Al2", 3.7], ["Ni2", 43.4], ["Al2", 7.6]]}, "structure_in_r²SCAN": {"repeat_A": [[2.8616, 2.8616, 0.0], [-2.8616, 2.8616, 0.0]], "currents'_directions": {"[010]": [1.0, 0.0, 0.0], "[011]": [0.707, 0.707, 0.0]}, "atoms_A": [["Al", 1.369, 1.412, 7.508], ["Ni", 2.8, 2.842, 8.806], ["Al", 1.369, 1.412, 10.327], ["Ni", 2.8, 2.842, 11.82], ["Al", 1.369, 1.412, 13.238], ["Al", 1.369, 4.273, 7.485], ["Ni", 2.8, 5.704, 8.806], ["Al", 1.369, 4.273, 10.281], ["Ni", 2.8, 5.704, 11.82], ["Al", 1.369, 4.273, 13.017], ["F", 1.369, 1.412, 14.917]]}, "notes_on_the_results": {"doubts": ["It has moments in r²SCAN, unlike the bulk in these runs. r²SCAN tends to overestimate a metal's moments, so they may be too large or spurious.", "Only r²SCAN's values are of a state with spin, as the other methods' final runs have none, which is part of their spread.", "In r²SCAN its moments gain under 5 meV, and weren't checked on denser k-points, so the state with no spin may be as low.", "In r²SCAN two starts ended in different states of the spins. "]}, "run_times": ["r²SCAN relaxation of a bulk crystal, in VASP, 4 runs (1 to 2 atoms): 11 to 28 s each on 16 vCPUs (AMD EPYC).", "r²SCAN bands of a bulk crystal, in VASP (2 atoms): 209 s on 16 vCPUs (AMD EPYC).", "PBEsol relaxation of a bulk crystal, in VASP, 4 runs (1 to 2 atoms): 6 to 8 s each on 16 vCPUs (AMD EPYC).", "PBEsol bands of a bulk crystal, in VASP (2 atoms): 84 s on 16 vCPUs (AMD EPYC).", "RPBE relaxation of a bulk crystal, in VASP, 4 runs (1 to 2 atoms): 6 to 10 s each on 16 vCPUs (AMD EPYC).", "RPBE bands of a bulk crystal, in VASP (2 atoms): 85 s on 16 vCPUs (AMD EPYC).", "PBEsol relaxation of a film, in VASP, 10 runs (5 to 11 atoms): 28 to 1,231 s each on 16 vCPUs (AMD EPYC, Intel Xeon).", "r²SCAN relaxation of a film, in VASP, 3 runs (5 to 11 atoms): 66 to 284 s each on 16 vCPUs (AMD EPYC).", "r²SCAN single point of a film, in VASP, 13 runs (5 to 11 atoms): 75 to 1,274 s each on 16 vCPUs (AMD EPYC, Intel Xeon).", "r²SCAN bands of a film, in VASP, 4 runs (5 to 11 atoms): 897 to 7,320 s each on 16 vCPUs (AMD EPYC, Intel Xeon).", "r²SCAN single point of a bulk crystal, in VASP, 2 runs (1 to 2 atoms): 20 to 59 s each on 16 vCPUs (AMD EPYC).", "PBEsol bands of a film, in VASP, 2 runs (5 to 11 atoms): 437 to 989 s each on 16 vCPUs (AMD EPYC).", "PBEsol single point of a bulk crystal, in VASP, 2 runs (1 to 2 atoms): 5 to 14 s each on 16 vCPUs (AMD EPYC).", "RPBE bands of a film, in VASP, 2 runs (5 to 11 atoms): 457 to 909 s each on 16 vCPUs (AMD EPYC).", "RPBE single point of a bulk crystal, in VASP, 2 runs (1 to 2 atoms): 26 to 37 s each on 16 vCPUs (AMD EPYC).", "PBEsol relaxation of a film, in VASP, which ended unfinished (11 atoms): 1,603 s on 16 vCPUs (AMD EPYC).", "r²SCAN relaxation of a molecule, in VASP, 2 runs (2 atoms): 22 to 31 s each on 16 vCPUs (AMD EPYC).", "r²SCAN single point of a molecule, in VASP (2 atoms): 42 s on 16 vCPUs (AMD EPYC).", "PBEsol single point of a film, in VASP (5 atoms): 43 s on 16 vCPUs (Intel Xeon).", "PBEsol relaxation of a molecule, in VASP, 2 runs (2 atoms): 6 to 47 s each on 16 vCPUs (AMD EPYC).", "PBEsol single point of a molecule, in VASP (2 atoms): 12 s on 16 vCPUs (AMD EPYC).", "RPBE single point of a film, in VASP (5 atoms): 50 s on 16 vCPUs (AMD EPYC).", "RPBE relaxation of a molecule, in VASP, 2 runs (2 atoms): 8 to 17 s each on 16 vCPUs (AMD EPYC).", "RPBE single point of a molecule, in VASP (2 atoms): 12 s on 16 vCPUs (AMD EPYC)."]}